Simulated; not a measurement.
{"formula": "LuPt3", "space_group": "Pm-3m", "property": "relaxed structure and ground state", "method": {"name": "HSEsol", "program": "dft", "in_general": "The crystal is relaxed with density functional theory in a plane-wave PAW code, using HSEsol, a hybrid of PBEsol with a quarter of exact exchange at short range, with spin. DFT starts from a learned potential's guess (PET-MAD or PET-OMat) where that lies near the starting structure, and from the starting structure too where the guess goes far. A few collinear magnetic orders are tried wherever a moment survives, and the relaxation keeps the starting symmetry unless such an order lowers it. All this is at 0 K, for perfectly ordered crystals, without zero-point energy, spin–orbit coupling, a Hubbard U or long-range dispersion forces. Here r²SCAN relaxes each crystal first and searches its magnetic orders. HSEsol then relaxes it again on a coarser k-mesh, and its energy is corrected to the usual mesh by the change that r²SCAN shows between the two. In HSE06, where we tested it, that leaves an error of about 2 meV per atom in an insulator, and up to 20 in a metal. Where both functionals give a crystal no moments and a gap of over 0.15 eV, and r²SCAN shows that the coarser mesh displaces its structure, that is corrected in the same way.", "caveats": ["HSEsol keeps HSE06's screening length, which HSE06's authors chose partly by its agreement with 13 solids' measured band gaps."]}, "notes": ["HSEsol began from r²SCAN's result, and ran on a coarser k-mesh. Its energy is corrected to the usual mesh by the change that r²SCAN shows between the two, which in a metal leaves it uncertain by 5 to 20 meV per atom."], "values": {"volume_Å3_per_atom": 16.15, "density_g_per_cm3": 19.54, "formation_energy_eV_per_atom": -1.172, "band_gap_eV": 0.0, "magnetic_order": "ferromagnetic", "net_spin_moment_μB_per_formula_unit": 0.29, "largest_atomic_spin_moment_μB": 0.11}, "structure": {"cell": {"a": 4.012}, "sites": [["Lu", "1a", 0, 0, 0], ["Pt", "3c", 0, 0.5, 0.5]], "relaxed_in": "HSEsol", "starting_structure": "a measured one from the Crystallography Open Database", "before_relaxation": {"space_group": "Pm-3m", "cell": {"a": 4.027}, "sites": [["Lu", "1a", 0, 0, 0], ["Pt", "3c", 0, 0.5, 0.5]]}}, "measured": ["Measured at an unlisted temperature: a = 4.027 Å (Erdmann and Keller, Journal of Solid State Chemistry 7, 40, 1973; COD 1523563). The relaxed volume is 1.1% smaller."], "notes_on_the_results": {"notes": ["Relaxed LuPt₃: space group Pm-3m, 4 atoms in the primitive cell, 16.15 Å³ per atom, 19.54 g/cm³", "Neighbours: Lu has 12 Pt at 2.84 Å [cuboctahedron]. Pt has 4 Lu at 2.84 Å and 8 Pt at 2.84 Å [cuboctahedron].", "Formation energy: −1.172 eV per atom, from hcp Lu (space group P6_3/mmc, ferromagnetic in the lowest state that our search found in HSEsol, unlike the real metal) and fcc Pt (space group Fm-3m, ferromagnetic in the lowest state that our search found in HSEsol, unlike the real metal).", "Magnetism: ferromagnetic, with a net moment of 0.29 μB per formula unit (μ₀M = 0.053 T). The moments within atomic spheres, whose radii are about 0.4 of each atom's shortest bond and so grow with it, are Pt 0.11 μB. r²SCAN gives smaller moments or none. These came from a start with parallel high spins in HSEsol, which ended 1 meV per atom below its run from r²SCAN's state, before any atom moved. Opposed spins of that size weren't tried, so they may lie lower.", "r²SCAN had relaxed the crystal to 16.63 Å³ per atom.", "Band gap (HSEsol): none, so it is a metal."]}, "run_times": {"this_calculation": ["r²SCAN single point, 10 runs (4 atoms): from 3 s (500 k-points, light settings) to 14 s (3,456 k-points, spin-polarised) on 4 vCPUs, summing to 67 s.", "r²SCAN relaxation, 2 runs (4 atoms, 5 steps): 11 s (3,456 k-points) and 15 s (9×9×9 k-mesh) on 4 vCPUs.", "HSEsol single point, 3 runs (4 atoms, 500 k-points): from 42 s to 80 s (spin-polarised) on 16 vCPUs, summing to 3.3 min.", "HSEsol relaxation, 2 runs (4 atoms, 500 k-points, 5 steps): 2.0 min and 4.7 min (spin-polarised) on 16 vCPUs.", "Together these used 2.8 vCPU-hours."]}}